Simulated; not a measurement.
{"subject": "A step of wet etching: the Si–O bond of Si(OH)₃–OSiH₃, attacked in water by water, helped by ethylenediamine, with 3 further water molecules", "context": "The cluster is a free molecule that stands for one site of SiO₂, with no lattice to hold it. The etchant is met in amine etchants and strippers. Clusters and etchants are crossed systematically, so this needn't be a workable etch, and one step's rate isn't a film's etch rate.", "cluster_smiles": "O[Si:1](O)(O)[O:2][SiH3]", "etchant_smiles": "[OH2:3].NCCN", "numbered_atoms": "1 is the centre, 2 leaves it, and 3 or an atom like it attacks. Protons on N, O, S and halogens are free to move, so the names are of the starting forms.", "total_charge": 0, "method": {"search": "A learned potential (OrbMol-v2), with a correction for the solvent that we fitted to DFT, searched at random for the complexes, intermediates and saddles, with protons passing directly or by way of the other molecules. It kept only paths on which the named etchant breaks the named bond, though a water may bind the centre too, and which leave the cluster's other bonds whole. So an attack by another of the molecules, on another bond or on a capping group may be faster. Most of that search ran on a quicker network that we taught to copy the potential, which then refined the lowest. All structures are closed shells, so no path by way of radicals, or of the solid's own electrons and holes, was searched.", "structures_and_vibrations": "B3LYP-D4 in PySCF, in a C-PCM continuum of water with SMD's radii (but at least 2 Å for metals), then converged the lowest candidates, followed each saddle downhill to both its ends by relaxations in short steps, and gave the vibrations, by differences of its forces. Its basis is def2-SVP on H to F, and def2-TZVP on heavier atoms without the main groups' f functions, with diffuse functions on N, chalcogens and halogens. Every structure, vibration and energy here is from DFT or beyond. ", "energies": "Final energies are single points by PySCF, in the def2-TZVPD basis with density fitting, in SMD's continuum of water at 25 °C, with SMD18's radii for Br and I and at least 2 Å for each metal. Elements past Kr have def2's scalar-relativistic core potentials, and there is no other relativity, no spin–orbit coupling and no counterpoise correction. The second continuum is C-PCM, with 1.2 times the van der Waals radii (1.32 Å for H, and at least 2.4 Å for metals) and no surface tensions. The values in a vacuum are on the same structures. There most ions with two or more negative charges don't bind their last electrons, which only the basis holds in. CCSD(T) is a composite estimate of its basis limit in a vacuum, with ωB97M-V's solvation energy added: Hartree–Fock in quadruple zeta, MP2's correlation extrapolated from triple and quadruple zeta (both by PySCF), and Psi4's DLPNO-CCSD(T) less its local MP2 in triple zeta, with its normal cut-offs, but for a tight one on pairs and looser ones on triples. The bases are jun-cc-pV(n+d)Z for H, B to F and Al to Cl, cc-pwCVnZ for the d block, and aug-cc-pwCVnZ less its highest diffuse shell for the heavier p block, with core potentials from Cu on. The d block's outer cores and the heavier p block's d shells are correlated, and other cores are frozen. On 14 small reactions of ours, the local approximation was 0.014 eV (0.6% of their mean size) from canonical CCSD(T) on average, and at most 0.04 eV (3%), and bound every complex a little too weakly.", "charges_and_bond_orders": "Charges, Wiberg's bond orders (both in intrinsic atomic orbitals) and frontier levels are ωB97M-V's in SMD. Atoms are numbered by their lines in that point's own structure, and angles are in degrees.", "free_energies": "A free energy adds to each method's energy the zero-point and thermal terms of a rigid rotor and harmonic oscillator, with Grimme's free-rotor entropy for soft modes, at 1 mol/L. Each state is the lowest arrangement that was found for it, with no symmetry number or entropy of conformers, so values are for one bond. Changes of conformer and of hydrogen bonds, the moves of protons away from an intermediate's centre or within the reactants' and products' complexes, and a metal's uptake of water are all taken to be fast.", "barriers_and_rates": "The barrier is the largest rise in free energy along the path, from the separate reactants, their complex, or any intermediate that is reached before that rise's top. B3LYP-D4, with estimated thermal terms, judges which minima off the path are so reached. But where such a minimum seemed deep enough to raise the barrier, and its way in lay within about 30 kJ/mol of that top, ωB97M-V at 25 °C settles it for all methods. Every method's barrier is along the path that is lowest by ωB97M-V, which needn't be its own lowest. Rates are Eyring's, with no tunnelling or recrossing. The continuum is that of pure water at 25 °C at every temperature, which is a rough stand-in for a hot or concentrated bath, and its own entropy is counted in the energy. Bringing molecules together costs a gas's entropy here, so a barrier from the separate reactants probably grows too fast with temperature, by roughly 15 kJ/mol in 100 K, and these rates give no reliable activation energy."}, "known_errors": "These calculations missed their check against measurements, in every method. On 31 measured rates of molecules in water, ωB97M-V's barriers are 13 kJ/mol (17%) off on average, which is over a hundredfold in rate. It orders 49 of 53 clearly different pairs of molecules' rates rightly, but its differences are about as far off as the measured ones are large. Against 19 etch rates of Si, Ge and their compounds, each taken as one site's barrier, it's 27 kJ/mol (30%) off, and orders only 16 of 21 clear pairs rightly, so it doesn't predict selectivities. Its 22 activation energies are 30 kJ/mol (51%) too low on average. No molecule tested an oxidation, fluoride's attack on Si, or any bond of Si or Ge but Si–O, and nothing tested HfO₂, ZrO₂, a low-k film or any III–V compound but AlN. For Si–O bonds, ωB97M-V's barriers are 13 kJ/mol (19%) too high on average for four methylsiloxanes with H₃O⁺ and OH⁻, but 30 (30%) too low against six etch rates of silica. Water's own path also runs in such a bath, so a barrier above water's doesn't mean that this etchant slows the step. In our own tests, three new searches in place of the one, with an earlier and less thorough way of following them up, moved 102 barriers by 4 kJ/mol (6%) on average, 13 of them by over 10, and by at most 26. Converging and vibrating the structures again in a triple-zeta basis on every atom moved 21 smaller cases' barriers by 1.2 kJ/mol (1.4%) on average, and by at most 4. The forces leave out the grid's response. Adding it, on a finer grid, moved 34 structures' free energies by 0.3 kJ/mol on average (0.4% of a typical barrier), and by at most 3.", "separate_reactants": {"about": "The zero of every level is the cluster alone at 1 mol/L, and the etchant together with its waters at 1 mol/L, each in the continuum.", "cluster": {"centre": "Si2", "centre's_charge": 1.97, "centre's_neighbours": [{"atoms": "Si2–O5", "group": "O(Si), which leaves", "length_ang": 1.618, "bond_order": 0.72, "charge": -1.03, "hydrogen_bonds_accepted": 0}, {"atoms": "Si2–O1", "group": "OH", "length_ang": 1.633, "bond_order": 0.75, "charge": -0.91, "hydrogen_bonds_accepted": 0, "angle_from_the_leaving_atom": 112}, {"atoms": "Si2–O3", "group": "OH", "length_ang": 1.638, "bond_order": 0.75, "charge": -0.92, "hydrogen_bonds_accepted": 0, "angle_from_the_leaving_atom": 105}, {"atoms": "Si2–O4", "group": "OH", "length_ang": 1.633, "bond_order": 0.75, "charge": -0.91, "hydrogen_bonds_accepted": 0, "angle_from_the_leaving_atom": 112}], "highest_filled_eV": -11.136, "lowest_empty_eV": 0.59}, "etchant_with_its_waters": {"molecules": "C₂H₈N₂ + 4 H₂O", "highest_filled_eV": -9.673}}, "mechanism": "associative: the centre takes a new group, and the bond breaks afterwards", "lowest_path_found": [{"point": "the reactants' complex", "molecules": "Si₂H₅O₄⁻ + C₂H₉N₂⁺ + 4 H₂O", "free_energy_at_25_C_kJ_per_mol": {"ωB97M-V": 0.1, "PBE0-D3(BJ)": -7.6, "r²SCAN-D4": -11.9, "LC-ωPBE-D3(BJ)": -2.5, "ωB97M-V in C-PCM": 3.6}, "energy_without_thermal_terms_by_ωB97M-V_kJ_per_mol": -73.5, "centre": "Si2", "centre's_charge": 1.87, "centre's_neighbours": [{"atoms": "Si2–O5", "group": "O(Si), which leaves", "length_ang": 1.647, "bond_order": 0.69, "charge": -1.02, "hydrogen_bonds_accepted": 0}, {"atoms": "Si2–O1", "group": "OH", "length_ang": 1.647, "bond_order": 0.74, "charge": -0.94, "hydrogen_bonds_accepted": 0, "angle_from_the_leaving_atom": 104}, {"atoms": "Si2–O3", "group": "O", "length_ang": 1.598, "bond_order": 0.9, "charge": -1.05, "hydrogen_bonds_accepted": 3, "angle_from_the_leaving_atom": 112}, {"atoms": "Si2–O4", "group": "OH", "length_ang": 1.657, "bond_order": 0.7, "charge": -0.94, "hydrogen_bonds_accepted": 1, "angle_from_the_leaving_atom": 109}]}, {"point": "saddle 1", "what": "Between the two ends of its descents, Si2–O14 forms, H24 moves from N8 to O4 and H35 moves from O14 to N11.", "unstable_mode_per_cm": "619i", "that_mode_mostly_changes": ["N11–H35", "O14–H35"], "free_energy_at_25_C_kJ_per_mol": {"ωB97M-V": 46.6, "PBE0-D3(BJ)": 45.1, "r²SCAN-D4": 34.4, "LC-ωPBE-D3(BJ)": 47.5, "ωB97M-V in C-PCM": 50.7}, "energy_without_thermal_terms_by_ωB97M-V_kJ_per_mol": -22.7, "centre": "Si2", "centre's_charge": 1.86, "centre's_neighbours": [{"atoms": "Si2–O5", "group": "O(Si), which leaves", "length_ang": 1.689, "bond_order": 0.61, "charge": -1.03, "hydrogen_bonds_accepted": 0}, {"atoms": "Si2–O1", "group": "OH", "length_ang": 1.664, "bond_order": 0.72, "charge": -0.91, "hydrogen_bonds_accepted": 0, "angle_from_the_leaving_atom": 96}, {"atoms": "Si2–O3", "group": "OH", "length_ang": 1.672, "bond_order": 0.69, "charge": -0.89, "hydrogen_bonds_accepted": 1, "angle_from_the_leaving_atom": 94}, {"atoms": "Si2–O4", "group": "OH", "length_ang": 1.646, "bond_order": 0.74, "charge": -0.91, "hydrogen_bonds_accepted": 1, "angle_from_the_leaving_atom": 97}, {"atoms": "Si2–O14", "group": "OH₂", "length_ang": 2.153, "bond_order": 0.29, "charge": -0.77, "hydrogen_bonds_accepted": 1, "angle_from_the_leaving_atom": 178}], "other_changing_bonds": [{"atoms": "O4–H24", "length_ang": 1.024, "bond_order": 0.66}, {"atoms": "N11–H35", "length_ang": 1.347, "bond_order": 0.38}, {"atoms": "O14–H35", "length_ang": 1.167, "bond_order": 0.47}]}, {"point": "intermediate 1", "what": "an adduct", "molecules": "Si₂H₇O₅⁻ + C₂H₉N₂⁺ + 3 H₂O", "free_energy_at_25_C_kJ_per_mol": {"ωB97M-V": 27.4, "PBE0-D3(BJ)": 27.5, "r²SCAN-D4": 22.3, "LC-ωPBE-D3(BJ)": 26.0, "ωB97M-V in C-PCM": 27.4}, "energy_without_thermal_terms_by_ωB97M-V_kJ_per_mol": -55.3, "centre": "Si2", "centre's_charge": 1.85, "centre's_neighbours": [{"atoms": "Si2–O5", "group": "O(Si), which leaves", "length_ang": 1.809, "bond_order": 0.49, "charge": -1.02, "hydrogen_bonds_accepted": 1}, {"atoms": "Si2–O1", "group": "OH", "length_ang": 1.71, "bond_order": 0.64, "charge": -0.88, "hydrogen_bonds_accepted": 1, "angle_from_the_leaving_atom": 88}, {"atoms": "Si2–O3", "group": "OH", "length_ang": 1.751, "bond_order": 0.59, "charge": -0.96, "hydrogen_bonds_accepted": 0, "angle_from_the_leaving_atom": 177}, {"atoms": "Si2–O4", "group": "OH", "length_ang": 1.693, "bond_order": 0.67, "charge": -0.92, "hydrogen_bonds_accepted": 0, "angle_from_the_leaving_atom": 89}, {"atoms": "Si2–O12", "group": "OH", "length_ang": 1.677, "bond_order": 0.69, "charge": -0.9, "hydrogen_bonds_accepted": 1, "angle_from_the_leaving_atom": 90}]}, {"point": "saddle 2", "what": "Between the two ends of its descents, Si2–O5 breaks.", "unstable_mode_per_cm": "182i", "that_mode_mostly_changes": ["Si2–O5"], "free_energy_at_25_C_kJ_per_mol": {"ωB97M-V": 48.8, "PBE0-D3(BJ)": 50.1, "r²SCAN-D4": 41.7, "LC-ωPBE-D3(BJ)": 49.7, "ωB97M-V in C-PCM": 53.4}, "energy_without_thermal_terms_by_ωB97M-V_kJ_per_mol": -35.2, "centre": "Si2", "centre's_charge": 1.87, "centre's_neighbours": [{"atoms": "Si2–O5", "group": "O(Si), which leaves", "length_ang": 2.22, "bond_order": 0.26, "charge": -1.03, "hydrogen_bonds_accepted": 2}, {"atoms": "Si2–O1", "group": "OH", "length_ang": 1.665, "bond_order": 0.7, "charge": -0.9, "hydrogen_bonds_accepted": 1, "angle_from_the_leaving_atom": 84}, {"atoms": "Si2–O3", "group": "OH", "length_ang": 1.695, "bond_order": 0.65, "charge": -0.95, "hydrogen_bonds_accepted": 0, "angle_from_the_leaving_atom": 177}, {"atoms": "Si2–O4", "group": "OH", "length_ang": 1.665, "bond_order": 0.72, "charge": -0.91, "hydrogen_bonds_accepted": 0, "angle_from_the_leaving_atom": 84}, {"atoms": "Si2–O12", "group": "OH", "length_ang": 1.648, "bond_order": 0.73, "charge": -0.9, "hydrogen_bonds_accepted": 1, "angle_from_the_leaving_atom": 84}]}, {"point": "the products' complex", "molecules": "SiH₄O₄ + C₂H₉N₂⁺ + SiH₃O⁻ + 3 H₂O", "free_energy_at_25_C_kJ_per_mol": {"ωB97M-V": 11.6, "PBE0-D3(BJ)": -1.9, "r²SCAN-D4": -7.0, "LC-ωPBE-D3(BJ)": 7.6, "ωB97M-V in C-PCM": 12.0}, "energy_without_thermal_terms_by_ωB97M-V_kJ_per_mol": -61.6, "centre": "Si2", "centre's_charge": 1.93, "centre's_neighbours": [{"atoms": "Si2–O5", "group": "O(Si), which leaves", "length_ang": 3.485, "bond_order": 0, "charge": -1.03, "hydrogen_bonds_accepted": 3}, {"atoms": "Si2–O1", "group": "OH", "length_ang": 1.649, "bond_order": 0.72, "charge": -0.93, "hydrogen_bonds_accepted": 1}, {"atoms": "Si2–O3", "group": "OH", "length_ang": 1.643, "bond_order": 0.74, "charge": -0.92, "hydrogen_bonds_accepted": 0}, {"atoms": "Si2–O4", "group": "OH", "length_ang": 1.628, "bond_order": 0.78, "charge": -0.96, "hydrogen_bonds_accepted": 0}, {"atoms": "Si2–O12", "group": "OH", "length_ang": 1.629, "bond_order": 0.75, "charge": -0.93, "hydrogen_bonds_accepted": 1}]}], "barrier": {"at_25_C_kJ_per_mol": {"ωB97M-V": 48.8, "PBE0-D3(BJ)": 57.7, "r²SCAN-D4": 53.6, "LC-ωPBE-D3(BJ)": 52.2, "ωB97M-V in C-PCM": 53.4}, "range_over_the_methods_kJ_per_mol": 8.9, "that_range_as_percent_of_ωB97M-V's_barrier": 18, "by_ωB97M-V_it_runs": "from the separate reactants to saddle 2", "its_parts_by_ωB97M-V_kJ_per_mol": {"energy_in_a_vacuum": -17.2, "the_continuum": -18.0, "zero_point_energy": 21.6, "thermal_enthalpy": -6.0, "minus_T_times_entropy": 68.4}, "the_same_rise_by_the_structures'_B3LYP-D4_kJ_per_mol": 48.7}, "rates": [{"celsius": 25, "barrier_by_ωB97M-V_kJ_per_mol": 48.8, "log10_of_the_rate_per_second_with_1_mol_per_L_of_etchant": {"ωB97M-V": 4.2, "PBE0-D3(BJ)": 2.7, "r²SCAN-D4": 3.4, "LC-ωPBE-D3(BJ)": 3.6, "ωB97M-V in C-PCM": 3.4}, "log10_of_the_dilute_rate_constant_from_the_separate_reactants_by_ωB97M-V_L_per_mol_s": 4.2}, {"celsius": 80, "barrier_by_ωB97M-V_kJ_per_mol": 61.0, "log10_of_the_rate_per_second_with_1_mol_per_L_of_etchant": {"ωB97M-V": 3.8, "PBE0-D3(BJ)": 3.7, "r²SCAN-D4": 4.7, "LC-ωPBE-D3(BJ)": 3.7, "ωB97M-V in C-PCM": 3.2}}], "another_path": {"mechanism": "associative: the centre takes a new group, and the bond breaks afterwards", "points": ["the reactants' complex", {"point": "saddle 3", "what": "Between the two ends of its descents, Si2–O14 forms and H35 moves from O14 to N11.", "unstable_mode_per_cm": "767i", "that_mode_mostly_changes": ["N11–H35", "O14–H35"], "free_energy_at_25_C_kJ_per_mol": {"ωB97M-V": 56.5, "PBE0-D3(BJ)": 48.5, "r²SCAN-D4": 38.2, "LC-ωPBE-D3(BJ)": 51.3, "ωB97M-V in C-PCM": 59.8}, "energy_without_thermal_terms_by_ωB97M-V_kJ_per_mol": -7.4, "centre": "Si2", "centre's_charge": 1.83, "centre's_neighbours": [{"atoms": "Si2–O5", "group": "O(Si), which leaves", "length_ang": 1.749, "bond_order": 0.56, "charge": -1.04, "hydrogen_bonds_accepted": 0}, {"atoms": "Si2–O1", "group": "OH", "length_ang": 1.692, "bond_order": 0.68, "charge": -0.93, "hydrogen_bonds_accepted": 0, "angle_from_the_leaving_atom": 92}, {"atoms": "Si2–O3", "group": "OH", "length_ang": 1.688, "bond_order": 0.68, "charge": -0.92, "hydrogen_bonds_accepted": 0, "angle_from_the_leaving_atom": 92}, {"atoms": "Si2–O4", "group": "O", "length_ang": 1.621, "bond_order": 0.81, "charge": -1.02, "hydrogen_bonds_accepted": 3, "angle_from_the_leaving_atom": 99}, {"atoms": "Si2–O14", "group": "OH₂", "length_ang": 1.994, "bond_order": 0.36, "charge": -0.8, "hydrogen_bonds_accepted": 0, "angle_from_the_leaving_atom": 174}], "other_changing_bonds": [{"atoms": "N11–H35", "length_ang": 1.316, "bond_order": 0.41}, {"atoms": "O14–H35", "length_ang": 1.192, "bond_order": 0.45}]}, {"point": "intermediate 2", "what": "an adduct", "molecules": "Si₂H₆O₅²⁻ + C₂H₁₀N₂²⁺ + 3 H₂O", "free_energy_at_25_C_kJ_per_mol": {"ωB97M-V": 51.5, "PBE0-D3(BJ)": 47.3, "r²SCAN-D4": 37.6, "LC-ωPBE-D3(BJ)": 46.4, "ωB97M-V in C-PCM": 64.5}, "energy_without_thermal_terms_by_ωB97M-V_kJ_per_mol": -26.6, "centre": "Si2", "centre's_charge": 1.81, "centre's_neighbours": [{"atoms": "Si2–O5", "group": "O(Si), which leaves", "length_ang": 1.815, "bond_order": 0.51, "charge": -1.04, "hydrogen_bonds_accepted": 0}, {"atoms": "Si2–O1", "group": "OH", "length_ang": 1.706, "bond_order": 0.66, "charge": -0.94, "hydrogen_bonds_accepted": 0, "angle_from_the_leaving_atom": 90}, {"atoms": "Si2–O3", "group": "OH", "length_ang": 1.699, "bond_order": 0.67, "charge": -0.94, "hydrogen_bonds_accepted": 0, "angle_from_the_leaving_atom": 89}, {"atoms": "Si2–O4", "group": "O", "length_ang": 1.636, "bond_order": 0.79, "charge": -1.03, "hydrogen_bonds_accepted": 3, "angle_from_the_leaving_atom": 95}, {"atoms": "Si2–O14", "group": "OH", "length_ang": 1.835, "bond_order": 0.47, "charge": -0.85, "hydrogen_bonds_accepted": 2, "angle_from_the_leaving_atom": 173}]}, {"point": "saddle 4", "what": "Between the two ends of its descents, H32 moves from N11 to O12.", "unstable_mode_per_cm": "806i", "that_mode_mostly_changes": ["O12–H32", "N11–H32"], "free_energy_at_25_C_kJ_per_mol": {"ωB97M-V": 51.0, "PBE0-D3(BJ)": 45.5, "r²SCAN-D4": 35.9, "LC-ωPBE-D3(BJ)": 44.3, "ωB97M-V in C-PCM": 58.9}, "energy_without_thermal_terms_by_ωB97M-V_kJ_per_mol": -16.9, "note": "By ωB97M-V, with the thermal terms, it lies under a neighbouring minimum, and so is no barrier from that side.", "centre": "Si2", "centre's_charge": 1.82, "centre's_neighbours": [{"atoms": "Si2–O5", "group": "O(Si), which leaves", "length_ang": 1.827, "bond_order": 0.48, "charge": -1.02, "hydrogen_bonds_accepted": 1}, {"atoms": "Si2–O1", "group": "OH", "length_ang": 1.802, "bond_order": 0.53, "charge": -0.91, "hydrogen_bonds_accepted": 1, "angle_from_the_leaving_atom": 173}, {"atoms": "Si2–O3", "group": "OH", "length_ang": 1.693, "bond_order": 0.68, "charge": -0.93, "hydrogen_bonds_accepted": 0, "angle_from_the_leaving_atom": 89}, {"atoms": "Si2–O4", "group": "OH", "length_ang": 1.697, "bond_order": 0.67, "charge": -0.92, "hydrogen_bonds_accepted": 0, "angle_from_the_leaving_atom": 88}, {"atoms": "Si2–O12", "group": "O", "length_ang": 1.657, "bond_order": 0.73, "charge": -0.98, "hydrogen_bonds_accepted": 3, "angle_from_the_leaving_atom": 93}], "other_changing_bonds": [{"atoms": "N11–H32", "length_ang": 1.244, "bond_order": 0.48}, {"atoms": "O12–H32", "length_ang": 1.262, "bond_order": 0.37}]}, "intermediate 1", "saddle 2", "the products' complex"], "barrier_at_25_C_kJ_per_mol": {"ωB97M-V": 56.5, "PBE0-D3(BJ)": 57.7, "r²SCAN-D4": 53.6, "LC-ωPBE-D3(BJ)": 53.8, "ωB97M-V in C-PCM": 64.5}}, "net_reaction": {"about": "That bond's reaction with the neutral reagent, between separate molecules in the continuum with no explicit water, each at 1 mol/L but for water, which is pure. Against eight measured equilibria, ωB97M-V's net reactions are 28 kJ/mol (109%) too favourable for the four in which HF replaces a borate's OH, and 6 (47%) off on average for the rest.", "smiles": "O + O[Si](O)(O)O[SiH3] >> O[SiH3] + O[Si](O)(O)O", "free_energy_at_25_C_kJ_per_mol": {"ωB97M-V": 4.7, "PBE0-D3(BJ)": 5.0, "r²SCAN-D4": 3.9, "LC-ωPBE-D3(BJ)": 6.6, "CCSD(T)": 7.1, "ωB97M-V in C-PCM": 5.4}, "energy_without_thermal_terms_by_ωB97M-V_kJ_per_mol": 17.2}, "other_saddles_or_held_points": {"about": "These are the structures' own B3LYP-D4 energies, with no thermal terms, above the reactants' complex. None is on the paths above.", "list": [{"between": ["the reactants' complex", "an adduct"], "is_a_saddle": true, "energy_kJ_per_mol": 76.0, "changing_bonds_ang": ["O–H 1.04", "Si–O 2.38", "N–H 1.58"]}]}, "starts_in_the_search": 9806, "series": ["Si–OSiH₃, with OH or F on the centre, in which what changes is the number of F groups on the centre", "Si–OSiH₃, with OH or OSiH₃ on the centre, in which what changes is the number of OSiH₃ groups on the centre", "Si(OH)₂–OSiH₃, with OH or O⁻ on the centre, in which what changes is the number of O⁻ groups on the centre", "Si(OH)₃ bound to another Si through O, in which what changes is the group that leaves", "Si–OSiH₃, with OH or CH₃ on the centre, in which what changes is the number of CH₃ groups on the centre", "Si–OSiH₃, with OH or H on the centre, in which what changes is the number of H groups on the centre", "Si–OSiH₃, with OH or NH₂ on the centre, in which what changes is the number of NH₂ groups on the centre", "Si(OH)₃ bound to SiH₃ through a bridge, in which what changes is the bridge", "Si(OH)₃–OSiH₃ with each etchant"], "structures_ang": {"the separate cluster": ["O -1.291 1.929 0.038", "Si -0.788 0.436 0.470", "O 0.247 0.451 1.739", "O -2.203 -0.311 0.795", "O 0.019 -0.307 -0.720", "Si 1.414 -0.958 -1.309", "H -0.630 2.605 -0.171", "H -0.037 0.858 2.571", "H -2.192 -1.245 1.052", "H 2.207 0.100 -1.977", "H 2.203 -1.549 -0.201", "H 1.050 -2.008 -2.287"], "the reactants' complex": ["O -0.631 3.026 -0.349", "Si 0.054 1.586 -0.762", "O -0.979 0.375 -0.902", "O 1.189 1.237 0.395", "O 0.830 1.914 -2.177", "Si 1.945 1.383 -3.254", "O -0.090 0.936 2.809", "N -0.870 -1.359 1.164", "C 0.015 -2.548 1.019", "C 1.489 -2.231 1.205", "N 2.013 -1.303 0.192", "O -3.404 0.684 0.112", "O -0.303 -1.569 -2.597", "O -2.226 2.508 1.856", "H -1.218 2.979 0.445", "H -2.523 0.583 -0.359", "H -0.856 -0.707 0.315", "H 2.770 2.535 -3.694", "H 2.825 0.358 -2.638", "H 1.270 0.794 -4.437", "H 0.427 1.113 3.609", "H 0.505 1.138 2.046", "H -1.846 -1.652 1.286", "H -0.618 -0.780 1.985", "H -0.287 -3.285 1.774", "H -0.176 -2.978 0.024", "H 1.649 -1.785 2.200", "H 2.021 -3.199 1.194", "H 1.525 0.270 0.332", "H 1.840 -1.667 -0.748", "H 3.029 -1.238 0.285", "H -3.986 1.130 -0.521", "H -0.502 -1.250 -3.488", "H -0.572 -0.822 -1.991", "H -1.554 1.971 2.330", "H -2.753 1.853 1.340"], "saddle 1": ["O -0.949 1.949 1.959", "Si -0.408 1.712 0.402", "O 0.891 2.621 -0.132", "O -0.824 0.326 -0.382", "O -1.553 2.718 -0.326", "Si -3.095 2.590 -0.837", "O -0.722 0.281 -3.113", "N 0.305 -2.077 -0.474", "C 0.006 -3.111 0.526", "C 0.665 -2.832 1.867", "N 0.216 -1.554 2.460", "O 1.674 1.665 -2.724", "O 2.923 -0.095 -0.807", "O 1.118 0.484 1.297", "H -0.479 1.462 2.649", "H 1.754 2.339 0.201", "H -0.074 -2.358 -1.381", "H -3.683 3.951 -0.914", "H -3.919 1.769 0.091", "H -3.170 1.973 -2.188", "H -1.437 0.817 -3.488", "H -0.862 0.319 -2.134", "H 1.316 -1.986 -0.608", "H -0.334 -0.569 -0.296", "H -1.088 -3.158 0.657", "H 0.335 -4.113 0.198", "H 1.760 -2.779 1.749", "H 0.445 -3.670 2.546", "H -0.808 -1.515 2.497", "H 0.538 -1.486 3.429", "H 0.858 1.186 -2.994", "H 1.386 2.170 -1.936", "H 2.308 0.057 -0.055", "H 2.544 0.447 -1.532", "H 0.697 -0.466 1.829", "H 1.664 0.932 1.963"], "intermediate 1": ["O 1.504 1.776 0.894", "Si 1.748 0.882 -0.543", "O 3.288 0.319 0.072", "O 2.417 1.678 -1.878", "O 0.115 1.444 -1.082", "Si -0.421 2.134 -2.457", "O 1.629 0.691 3.365", "N -1.168 -1.549 -1.662", "C -2.150 -1.825 -0.606", "C -2.752 -0.555 -0.028", "N -1.741 0.307 0.645", "O 1.266 -0.716 -0.706", "O -0.347 -1.111 2.633", "O 1.360 -2.669 1.098", "H 0.693 2.303 0.856", "H 3.802 1.017 0.500", "H 3.373 1.547 -1.947", "H -1.907 2.192 -2.378", "H -0.069 1.355 -3.675", "H 0.073 3.525 -2.638", "H 1.408 1.394 3.994", "H 1.634 1.131 2.475", "H -0.841 -2.432 -2.061", "H -1.612 -1.044 -2.433", "H -1.650 -2.395 0.193", "H -2.994 -2.442 -0.963", "H -3.231 0.047 -0.814", "H -3.515 -0.818 0.718", "H -2.200 1.095 1.114", "H -1.207 -0.224 1.381", "H 0.358 -0.891 -1.095", "H -1.055 0.720 -0.036", "H 0.225 -1.749 2.143", "H 0.298 -0.461 2.997", "H 1.432 -1.940 0.421", "H 2.238 -2.733 1.501"], "saddle 2": ["O 1.639 1.206 1.316", "Si 2.108 0.576 -0.152", "O 3.561 -0.139 0.350", "O 2.780 1.662 -1.220", "O 0.183 1.412 -0.876", "Si -0.340 1.540 -2.410", "O -0.126 3.371 0.879", "N -1.020 -1.681 -1.369", "C -1.903 -1.980 -0.233", "C -2.562 -0.731 0.327", "N -1.576 0.227 0.896", "O 1.468 -0.864 -0.634", "O 0.320 -0.769 2.811", "O 1.416 -2.836 1.264", "H 0.992 1.942 1.310", "H 4.207 0.487 0.704", "H 2.190 2.369 -1.515", "H 0.014 2.869 -2.996", "H -1.823 1.407 -2.488", "H 0.248 0.508 -3.310", "H -1.002 3.288 1.286", "H -0.138 2.743 0.105", "H -0.638 -2.554 -1.738", "H -1.564 -1.275 -2.134", "H -1.306 -2.468 0.553", "H -2.715 -2.677 -0.504", "H -3.128 -0.200 -0.453", "H -3.258 -1.010 1.129", "H -2.056 1.019 1.337", "H -0.980 -0.218 1.631", "H 0.516 -0.966 -0.938", "H -0.926 0.637 0.169", "H 0.685 -1.580 2.389", "H 0.886 -0.052 2.448", "H 1.537 -2.174 0.539", "H 2.313 -3.089 1.527"], "the products' complex": ["O 2.044 1.037 1.318", "Si 2.461 0.305 -0.100", "O 4.089 0.081 -0.124", "O 1.987 1.220 -1.360", "O -0.501 1.818 -1.139", "Si -1.415 2.382 -2.346", "O 0.353 3.094 0.997", "N -0.428 -1.779 -1.366", "C -1.483 -2.162 -0.411", "C -2.368 -1.000 0.006", "N -1.624 0.121 0.644", "O 1.844 -1.201 -0.174", "O 0.200 -0.530 2.751", "O 1.438 -2.907 1.917", "H 1.457 1.843 1.257", "H 4.650 0.834 0.113", "H 0.999 1.480 -1.349", "H -2.856 2.022 -2.173", "H -0.998 1.839 -3.676", "H -1.362 3.872 -2.461", "H -0.342 3.081 1.671", "H -0.066 2.698 0.174", "H -0.108 -2.611 -1.866", "H -0.798 -1.149 -2.083", "H -1.004 -2.605 0.477", "H -2.156 -2.927 -0.832", "H -2.902 -0.584 -0.861", "H -3.114 -1.364 0.725", "H -2.284 0.758 1.102", "H -0.963 -0.203 1.388", "H 0.936 -1.343 -0.659", "H -1.103 0.717 -0.071", "H 0.556 -1.435 2.609", "H 0.898 0.045 2.366", "H 1.703 -2.342 1.150", "H 2.263 -3.105 2.385"], "saddle 3": ["O 0.312 2.136 2.179", "Si 0.547 1.690 0.564", "O 1.943 2.209 -0.230", "O -0.360 0.514 -0.088", "O -0.361 3.068 -0.013", "Si -0.213 4.126 -1.233", "O -1.568 0.722 -2.369", "N 0.519 -1.852 -0.726", "C -0.060 -2.898 0.153", "C 0.546 -2.909 1.546", "N 0.336 -1.640 2.272", "O -0.832 -1.742 -3.269", "O -2.333 -0.396 1.411", "O 1.690 0.258 1.350", "H -0.211 2.948 2.233", "H 2.681 1.591 -0.139", "H 0.159 -1.952 -1.696", "H -1.468 4.920 -1.334", "H 0.000 3.456 -2.549", "H 0.908 5.087 -1.036", "H -1.155 1.440 -2.872", "H -1.089 0.714 -1.470", "H 1.542 -1.913 -0.761", "H 0.224 -0.841 -0.415", "H -1.144 -2.720 0.196", "H 0.106 -3.880 -0.312", "H 1.630 -3.093 1.485", "H 0.097 -3.750 2.097", "H -0.656 -1.363 2.253", "H 0.596 -1.756 3.255", "H -0.285 -1.649 -4.063", "H -1.110 -0.817 -3.035", "H -1.607 0.002 0.838", "H -2.696 0.350 1.909", "H 1.049 -0.639 1.804", "H 2.264 0.576 2.063"], "intermediate 2": ["O 0.475 2.069 1.892", "Si 0.656 1.647 0.249", "O 2.005 2.225 -0.607", "O -0.396 0.613 -0.459", "O -0.250 3.147 -0.222", "Si -1.813 3.374 -0.587", "O -0.541 0.738 -3.107", "N 0.176 -1.846 -1.070", "C -0.418 -2.853 -0.158", "C 0.220 -2.866 1.221", "N 0.071 -1.575 1.946", "O 3.023 -1.337 -0.843", "O -2.320 -0.258 1.094", "O 1.708 0.261 0.836", "H -0.014 2.898 1.984", "H 1.791 3.058 -1.049", "H -0.192 -1.969 -2.018", "H -2.094 4.837 -0.609", "H -2.738 2.765 0.412", "H -2.201 2.844 -1.924", "H -1.161 1.436 -3.362", "H -0.522 0.766 -2.104", "H 1.209 -1.923 -1.126", "H -0.049 -0.799 -0.773", "H -1.495 -2.646 -0.088", "H -0.289 -3.851 -0.598", "H 1.294 -3.091 1.159", "H -0.264 -3.653 1.813", "H -0.894 -1.187 1.862", "H 0.283 -1.695 2.943", "H 2.593 -0.669 -0.236", "H 3.360 -0.820 -1.590", "H -1.644 0.159 0.470", "H -2.679 0.480 1.608", "H 0.741 -0.835 1.563", "H 2.369 0.557 1.478"], "saddle 4": ["O 2.379 -0.659 -1.331", "Si 1.630 0.433 -0.108", "O 2.084 -0.732 1.034", "O 2.665 1.710 -0.533", "O 1.023 1.477 1.262", "Si 0.830 3.095 1.310", "O -0.381 2.248 -2.671", "N -0.840 -2.041 -1.271", "C -1.718 -2.163 -0.076", "C -2.668 -0.980 0.063", "N -1.967 0.251 0.496", "O 0.141 0.385 -0.832", "O -0.489 0.163 3.094", "O 1.746 -3.254 -1.171", "H 2.108 -0.427 -2.230", "H 1.917 -0.440 1.940", "H 3.244 1.484 -1.273", "H 2.089 3.826 1.615", "H -0.138 3.413 2.397", "H 0.278 3.649 0.043", "H -0.243 3.087 -2.207", "H -0.165 1.553 -1.987", "H -0.061 -2.731 -1.254", "H -1.368 -2.160 -2.142", "H -1.066 -2.245 0.805", "H -2.295 -3.093 -0.165", "H -3.164 -0.778 -0.899", "H -3.448 -1.245 0.791", "H -2.582 1.064 0.409", "H -1.690 0.184 1.487", "H -0.369 -1.078 -1.273", "H -0.913 0.428 -0.139", "H 0.101 0.680 2.486", "H -0.709 0.775 3.811", "H 2.042 -2.297 -1.187", "H 1.998 -3.581 -0.295"]}, "run_times": ["search by a learned potential (OrbMol-v2) plus a model of solvation (36 atoms): 852 s on 32 vCPUs (Intel Xeon).", "convergence of saddles, with the descents to their ends, by B3LYP-D4 in C-PCM water, in PySCF, 6 runs (36 atoms): 934 to 4,249 s each on 16 vCPUs (AMD EPYC, Intel Xeon).", "relaxation of the lowest candidates by B3LYP-D4 in C-PCM water, in PySCF, 4 runs (36 atoms): 599 to 868 s each on 16 vCPUs (AMD EPYC, Intel Xeon).", "vibrations by B3LYP-D4 in C-PCM water, in PySCF, 8 runs (36 atoms): 1,029 to 1,961 s each on 32 vCPUs (AMD EPYC, Intel Xeon).", "search by a learned potential (OrbMol-v2) plus a model of solvation, 2 runs (12 to 24 atoms): 74 to 1,442 s each on 16 vCPUs (AMD EPYC).", "relaxation of the lowest candidates by B3LYP-D4 in C-PCM water, in PySCF, 4 runs (3 to 12 atoms): 17 to 195 s each on 4 vCPUs (AMD EPYC).", "vibrations by B3LYP-D4 in C-PCM water, in PySCF, 4 runs (3 to 12 atoms): 7 to 177 s each on 4 vCPUs (AMD EPYC).", "relaxation of the lowest candidates by B3LYP-D4 in C-PCM water, in PySCF (24 atoms): 288 s on 8 vCPUs (Intel Xeon).", "vibrations by B3LYP-D4 in C-PCM water, in PySCF (24 atoms): 399 s on 16 vCPUs (AMD EPYC).", "search by a learned potential (OrbMol-v2) plus a model of solvation, 3 runs (3 to 9 atoms): 10 to 208 s each on 4 vCPUs (AMD EPYC).", "def2-TZVPD single points in PySCF, in four functionals in SMD water, and in ωB97M-V also in C-PCM and a vacuum, 8 runs (36 atoms): 863 to 1,279 s each on 8 vCPUs (AMD EPYC, Intel Xeon).", "def2-TZVPD single points in PySCF, in four functionals in SMD water, and in ωB97M-V also in C-PCM and a vacuum, 5 runs (3 to 24 atoms): 18 to 461 s each on 4 vCPUs (AMD EPYC, Intel Xeon)."]}